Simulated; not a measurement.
{"material": "amorphous SiO₂/largely crystalline HfO₂ with an oxide layer of 75% Sc and 25% Be", "family": "dipole layers between amorphous silica and largely crystalline hafnia", "design": {"dopant": "Be", "codopant": "Sc", "share": 75}, "added_cations_1e14_per_cm2": {"Be": 1.81, "Sc": 5.44}, "method": "Learned potentials made this structure. NEP89 quenched the two films, and PET-MAD relaxed them, and then, with every mass set to 25 u, melted the middle of the stack at 5000 K, held it at 3200 K for 4.5 ps, cooled it to 1400 K in 9 ps and then to 100 K, and relaxed it. r²SCAN at 500 eV (PAW, Γ point, dipole correction) then relaxed it for up to 12 steps, towards 0.12 eV/Å. Atoms tagged 0 stayed where the potentials put them, and those tagged 2 moved as one body. The undoped stacks' and crystalline oxides' values were calculated beforehand in the DFT code, with the same PAW files. A threshold shift is the vacuum step of a blank, which is the same stack with a layer of HfO₂, less this stack's.", "check_against_measurements": "This method missed its check: for six elements, differences between mean shifts were 0.32 V off, where 0.25 was allowed and predicting no change gives 0.44. That supports a large change's direction, and not its size. The other quantities are unchecked. No measured shift was compared for Be. Measured with Sc alone, in other stacks: −0.05 V for a whole film of its oxide, with fixed charge taken out (Adachi et al., ECS Transactions 11(4), 157, 2007).", "limits": "There is no silicon channel, gate metal or fixed charge, and the layer was put at the interface by hand. The potentials have no explicit long-range electrostatics. PET-MAD's energies favour large dipoles more than r²SCAN's do, so it probably exaggerates differences between layers. The slab's free faces can set its gap. The melt's height is fixed by an assumed volume for each oxide, which the added thickness mostly repeats.", "note": "This is one small glass. Its step scatters from glass to glass by 0.6 to 1.2 V, depending on the layer, so only the mean of many is a prediction. A state's shares are as the DFT code divides it among the atoms, and another division would give other shares.", "zero_of_the_shifts": "The blank only adds HfO₂ to HfO₂, which should shift nothing, yet its vacuum step lies 0.26 ± 0.05 V from that of the stack with no layer, for an unknown cause. So the zero of these shifts is unsure by about that much, and those from the blank were mostly more negative than the measured ones. This layer's mean shift is negative from the blank and positive from the stack with no layer, so the calculation doesn't show which way it moves a threshold.", "threshold_shift_of_all_cells_V": {"mean": -0.103, "standard_error": 0.061, "cells": 128, "mean_from_the_stack_with_no_layer": 0.162}, "r2SCAN": {"vacuum_step_hafnia_less_silica_eV": -1.387, "slab_gap_eV": 4.494, "highest_filled_state_shares": {"O": 0.95, "Si": 0.0, "Hf": 0.05, "Sc": 0.0, "Be": 0.0}, "lowest_empty_state_shares": {"O": 0.35, "Si": 0.0, "Hf": 0.44, "Sc": 0.2, "Be": 0.0}, "threshold_shift_V": 0.419, "largest_force_left_eV_per_angstrom": 0.07, "dopants": {"Be": {"effective_coordination_number": 2.93, "oxygen_bond_angstrom": 1.584, "share_of_its_oxygens_on_Si": 0.6, "share_of_its_oxygens_on_Hf": 0.4}, "Sc": {"effective_coordination_number": 4.88, "oxygen_bond_angstrom": 2.077, "share_of_its_oxygens_on_Si": 0.4, "share_of_its_oxygens_on_Hf": 0.68}}, "Si_O_Si_bridges": 40, "oxygens_on_one_Si": 16, "O_O_bonds": 0}, "structure_from_the_learned_potentials": {"cell_angstrom": [10.5, 10.5, 29.0], "elements": "O O O Si O O Si O O Si Si Si O O Si Si O Si O Si O Si Si Si O O Si O Si O O O Si Si O O Si O O Si O O Si O O O O O O O O O O Si O Si Si O O Si O O O O O O O O Si O O O O Hf Hf O O O O O O O O Hf Hf O O Hf O O O Hf O O O O Hf Hf O O O O Hf O Hf O O O Hf O Hf Hf O O O O O Hf Hf Hf O O O Hf Hf O O Hf O Hf O O O Hf O Hf O O O O Hf O Hf O O Sc Be O O O Sc O Sc O O O Sc Sc O Sc Be O O", "tags": "0110111100111100010000100000110111010111101111010000110011100111100010102121122122212112121111111122221112222122121112211221221112222211211222111111111111111111111", "positions_angstrom": [[9.99, 1.163, 5.649], [8.311, 9.892, 10.951], [6.558, 5.023, 15.768], [6.334, 0.602, 7.439], [10.334, 8.362, 9.621], [9.256, 3.468, 15.185], [2.922, 4.269, 14.95], [1.111, 6.571, 11.007], [8.33, 4.993, 8.141], [7.31, 4.896, 9.405], [0.97, 2.96, 9.119], [4.808, 8.496, 10.313], [4.425, 10.05, 10.665], [4.053, 2.287, 11.526], [10.016, 8.405, 8.029], [2.273, 7.023, 7.259], [2.165, 5.665, 6.361], [9.526, 7.021, 16.265], [5.89, 4.426, 8.725], [10.462, 2.546, 6.438], [2.137, 4.033, 8.43], [7.879, 7.685, 6.216], [5.849, 3.596, 15.309], [8.198, 4.75, 6.524], [9.816, 9.944, 7.529], [5.176, 10.099, 6.887], [4.969, 8.501, 7.109], [7.59, 0.715, 6.42], [9.084, 3.165, 10.903], [7.182, 6.348, 10.053], [8.616, 7.689, 7.653], [6.331, 1.167, 11.169], [3.073, 3.528, 11.981], [0.005, 7.756, 11.113], [2.608, 6.528, 8.784], [7.753, 4.027, 10.637], [9.007, 10.452, 6.204], [5.169, 7.597, 15.647], [3.007, 4.77, 10.898], [7.545, 0.594, 10.25], [2.367, 0.143, 12.101], [3.49, 7.952, 6.664], [7.32, 7.122, 11.454], [7.291, 9.265, 15.899], [8.959, 7.455, 11.665], [4.932, 0.381, 13.271], [8.546, 9.016, 5.452], [10.42, 0.922, 12.133], [6.987, 0.029, 8.804], [0.841, 7.789, 7.308], [8.214, 6.169, 5.682], [1.482, 3.083, 6.077], [6.152, 8.222, 11.187], [4.815, 0.819, 11.66], [6.249, 7.796, 6.371], [5.566, 3.624, 7.326], [2.611, 6.29, 10.389], [6.996, 6.355, 12.88], [1.593, 1.7, 9.967], [2.477, 4.132, 6.845], [10.492, 2.224, 8.021], [8.664, 1.778, 10.179], [3.657, 7.455, 10.893], [0.513, 8.754, 12.32], [9.202, 3.448, 12.512], [5.664, 2.043, 7.639], [4.088, 3.887, 6.698], [4.992, 8.235, 8.698], [1.401, 1.285, 11.547], [6.736, 4.058, 6.278], [10.432, 3.715, 10.142], [9.41, 3.754, 6.095], [3.569, 0.438, 21.534], [8.508, 0.31, 19.321], [2.157, 5.695, 22.019], [4.576, 1.863, 18.866], [9.668, 1.256, 17.875], [8.778, 2.197, 23.499], [8.78, 9.192, 23.5], [2.513, 7.332, 17.672], [1.042, 0.446, 21.734], [6.293, 3.947, 21.734], [0.72, 9.196, 23.546], [9.023, 4.206, 19.457], [10.074, 0.445, 23.126], [7.787, 2.258, 19.853], [9.851, 9.279, 18.752], [2.158, 9.195, 22.02], [7.596, 9.065, 19.945], [8.779, 5.697, 23.501], [0.233, 1.124, 15.534], [0.064, 2.926, 16.543], [0.132, 3.765, 18.39], [0.074, 5.849, 16.597], [10.276, 6.029, 19.465], [6.922, 0.392, 18.122], [3.666, 7.67, 19.328], [0.208, 10.209, 17.024], [8.821, 7.44, 21.542], [3.528, 9.193, 23.492], [8.822, 0.441, 21.543], [0.719, 2.196, 23.547], [3.087, 0.407, 19.262], [4.855, 10.217, 15.666], [1.352, 5.628, 18.145], [6.294, 0.448, 21.734], [3.568, 3.942, 21.536], [1.04, 3.945, 21.731], [4.821, 7.445, 23.121], [2.575, 4.146, 17.761], [7.409, 9.196, 22.027], [2.156, 2.196, 22.019], [2.313, 9.126, 19.971], [5.967, 2.196, 23.547], [5.41, 4.22, 18.624], [6.471, 3.4, 13.834], [1.971, 0.161, 17.648], [4.821, 0.444, 23.12], [10.074, 3.945, 23.125], [6.647, 0.276, 14.678], [5.407, 7.205, 18.367], [1.043, 7.445, 21.733], [6.294, 7.447, 21.736], [3.588, 3.699, 19.35], [4.821, 3.945, 23.12], [5.968, 5.695, 23.548], [2.668, 5.727, 19.841], [6.416, 2.386, 18.17], [7.682, 5.797, 19.816], [7.408, 2.196, 22.026], [3.526, 2.194, 23.49], [3.528, 5.697, 23.491], [0.721, 5.694, 23.546], [10.073, 7.444, 23.125], [6.367, 2.221, 16.111], [8.916, 7.555, 19.433], [3.57, 7.441, 21.535], [7.166, 9.136, 13.449], [2.285, 2.204, 19.94], [8.818, 3.944, 21.543], [7.408, 5.696, 22.028], [5.968, 9.198, 23.547], [6.874, 7.584, 14.633], [10.297, 8.44, 16.092], [1.573, 3.435, 15.303], [10.026, 2.07, 13.79], [4.002, 10.1, 14.36], [8.655, 6.627, 14.932], [7.872, 3.923, 17.895], [2.72, 5.836, 15.261], [9.075, 9.802, 12.655], [8.359, 7.06, 17.484], [3.169, 7.616, 15.664], [2.824, 9.074, 14.152], [4.455, 9.517, 18.725], [3.384, 4.215, 13.382], [8.033, 4.587, 13.94], [6.599, 5.642, 17.852], [1.645, 2.748, 12.284], [5.759, 9.139, 17.272], [1.939, 9.378, 12.865], [8.448, 0.834, 13.915], [4.264, 3.623, 15.628]]}, "structure_after_r2SCAN": {"cell_angstrom": [10.5, 10.5, 29.0], "elements": "O O O Si O O Si O O Si Si Si O O Si Si O Si O Si O Si Si Si O O Si O Si O O O Si Si O O Si O O Si O O Si O O O O O O O O O O Si O Si Si O O Si O O O O O O O O Si O O O O Hf Hf O O O O O O O O Hf Hf O O Hf O O O Hf O O O O Hf Hf O O O O Hf O Hf O O O Hf O Hf Hf O O O O O Hf Hf Hf O O O Hf Hf O O Hf O Hf O O O Hf O Hf O O O O Hf O Hf O O Sc Be O O O Sc O Sc O O O Sc Sc O Sc Be O O", "tags": "0110111100111100010000100000110111010111101111010000110011100111100010102121122122212112121111111122221112222122121112211221221112222211211222111111111111111111111", "positions_angstrom": [[9.99, 1.163, 5.649], [8.451, 9.892, 10.851], [6.94, 5.11, 15.587], [6.334, 0.602, 7.439], [10.419, 8.352, 9.597], [9.592, 3.591, 15.001], [3.269, 4.344, 14.846], [1.202, 6.553, 11.025], [8.33, 4.993, 8.141], [7.31, 4.896, 9.405], [1.004, 2.96, 9.08], [4.878, 8.522, 10.3], [4.535, 10.087, 10.613], [4.188, 2.308, 11.37], [10.016, 8.405, 8.029], [2.273, 7.023, 7.259], [2.165, 5.665, 6.361], [9.91, 7.174, 16.029], [5.89, 4.426, 8.725], [10.462, 2.546, 6.438], [2.137, 4.033, 8.43], [7.879, 7.685, 6.216], [6.199, 3.694, 15.131], [8.198, 4.75, 6.524], [9.816, 9.944, 7.529], [5.176, 10.099, 6.887], [4.969, 8.501, 7.109], [7.59, 0.715, 6.42], [9.145, 3.178, 10.816], [7.235, 6.356, 10.037], [8.616, 7.689, 7.653], [6.48, 1.171, 11.156], [3.238, 3.542, 11.886], [0.122, 7.76, 11.086], [2.608, 6.528, 8.784], [7.784, 4.009, 10.611], [9.007, 10.452, 6.204], [5.529, 7.628, 15.597], [3.135, 4.8, 10.837], [7.649, 0.593, 10.195], [2.505, 0.172, 12.023], [3.49, 7.952, 6.664], [7.424, 7.178, 11.399], [7.62, 9.378, 15.739], [9.072, 7.468, 11.612], [5.071, 0.487, 13.204], [8.546, 9.016, 5.452], [10.56, 0.953, 11.994], [6.987, 0.029, 8.804], [0.841, 7.789, 7.308], [8.214, 6.169, 5.682], [1.482, 3.083, 6.077], [6.239, 8.26, 11.143], [4.944, 0.857, 11.588], [6.249, 7.796, 6.371], [5.566, 3.624, 7.326], [2.693, 6.31, 10.38], [7.145, 6.424, 12.831], [1.696, 1.716, 9.879], [2.477, 4.132, 6.845], [10.492, 2.224, 8.021], [8.744, 1.792, 10.082], [3.721, 7.493, 10.887], [0.661, 8.783, 12.26], [9.365, 3.491, 12.396], [5.664, 2.043, 7.639], [4.088, 3.887, 6.698], [4.992, 8.235, 8.698], [1.55, 1.307, 11.454], [6.736, 4.058, 6.278], [10.489, 3.747, 10.079], [9.41, 3.754, 6.095], [4.008, 0.601, 21.316], [8.947, 0.454, 19.117], [2.596, 5.858, 21.801], [4.995, 2.012, 18.648], [10.123, 1.39, 17.701], [9.216, 2.359, 23.28], [9.218, 9.355, 23.282], [2.922, 7.49, 17.488], [1.48, 0.608, 21.515], [6.732, 4.109, 21.516], [1.159, 9.359, 23.327], [9.442, 4.358, 19.236], [10.512, 0.607, 22.908], [8.226, 2.413, 19.638], [10.27, 9.408, 18.515], [2.597, 9.358, 21.801], [8.032, 9.214, 19.73], [9.217, 5.859, 23.283], [0.542, 1.228, 15.323], [0.362, 3.02, 16.377], [0.567, 3.93, 18.181], [0.489, 6.047, 16.392], [10.696, 6.189, 19.248], [7.362, 0.534, 17.929], [4.064, 7.825, 19.151], [0.637, 10.33, 16.804], [9.26, 7.602, 21.323], [3.966, 9.356, 23.274], [9.26, 0.603, 21.324], [1.158, 2.359, 23.328], [3.502, 0.567, 19.036], [5.126, 10.242, 15.572], [1.768, 5.774, 17.93], [6.732, 0.61, 21.515], [4.007, 4.105, 21.318], [1.479, 4.108, 21.513], [5.26, 7.608, 22.902], [3.052, 4.343, 17.569], [7.848, 9.359, 21.808], [2.595, 2.359, 21.8], [2.714, 9.294, 19.756], [6.406, 2.358, 23.329], [5.861, 4.354, 18.444], [6.783, 3.502, 13.651], [2.404, 0.297, 17.41], [5.259, 0.607, 22.901], [10.512, 4.107, 22.907], [6.863, 0.35, 14.534], [5.833, 7.344, 18.256], [1.482, 7.607, 21.514], [6.733, 7.609, 21.517], [4.027, 3.853, 19.145], [5.26, 4.108, 22.902], [6.407, 5.858, 23.33], [3.071, 5.885, 19.646], [6.837, 2.51, 17.971], [8.105, 5.941, 19.59], [7.847, 2.359, 21.807], [3.965, 2.356, 23.271], [3.967, 5.859, 23.272], [1.16, 5.857, 23.327], [10.512, 7.607, 22.907], [6.712, 2.311, 15.923], [9.338, 7.699, 19.207], [4.009, 7.604, 21.316], [7.328, 9.21, 13.313], [2.71, 2.363, 19.722], [9.257, 4.106, 21.324], [7.847, 5.859, 21.809], [6.406, 9.36, 23.329], [7.182, 7.665, 14.536], [10.654, 8.604, 15.838], [1.937, 3.529, 15.265], [10.222, 2.126, 13.641], [4.216, 10.192, 14.297], [9.022, 6.76, 14.717], [8.319, 4.045, 17.663], [3.088, 5.924, 15.083], [9.253, 9.853, 12.553], [8.751, 7.204, 17.26], [3.532, 7.706, 15.507], [3.046, 9.161, 14.071], [4.889, 9.666, 18.605], [3.655, 4.186, 13.271], [8.339, 4.709, 13.79], [6.998, 5.78, 17.657], [1.808, 2.765, 12.207], [6.167, 9.23, 17.17], [2.107, 9.418, 12.805], [8.661, 0.891, 13.795], [4.636, 3.735, 15.499]]}, "run_times": ["melt and quench of 2 cells with the learned potential PET-MAD, 64 runs (163 atoms): 2,626 to 5,977 s each on 4 vCPUs (AMD EPYC, Intel Xeon).", "r²SCAN relaxation, 128 runs (163 atoms): 97 to 1,027 s each on 16 vCPUs (AMD EPYC, Intel Xeon).", "HSE06 single point, 4 runs (163 atoms): 608 to 987 s each on 16 vCPUs (AMD EPYC, Intel Xeon)."]}